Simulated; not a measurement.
{"material": "amorphous Hf₇₁Zr₁₁Lu₁₀Al₈ oxide", "nominal_atomic_percent": {"Al": 2.75, "Hf": 24.4, "Lu": 3.44, "O": 65.64, "Zr": 3.78}, "how_its_cells_were_made": "The learned potential PET-MAD-S 1.6 cooled 6 melts of about 99 atoms (starting temperature 4100 to 4500 K) at 90 to 99 K/ps, with its pressure corrected to DFT's, to 45% of their starting temperature, and then to 300 K in a few ps. VASP, in r²SCAN+rVV10 without spin, then relaxed each glass's atoms and volume at 0 K. Springs kept the hot anions from pairing. So fast a quench leaves more disorder than a real glass has, and the composition may really crystallise or unmix.", "cell": "Number 4 of 6. One cell's values scatter about the glass's.", "atoms_in_the_cell": {"Al": 3, "Hf": 24, "Lu": 3, "O": 63, "Zr": 3}, "structure": {"method": "A learned potential's quench, last relaxed in r²SCAN+rVV10 by our DFT code.", "cubic_cell_side_angstrom": 10.671, "positions_angstrom": {"Al": [[8.06, 5.13, 3.66], [7.48, 6.52, 6.04], [2.39, 1.32, 5.04]], "Hf": [[10.25, 2.73, 4.15], [9.45, 9.39, 7.18], [4.6, 6.45, 4.24], [6.66, 8.11, 8.81], [9.33, 8.27, 0.65], [7.43, 3.24, 6.39], [1.49, 4.49, 9.12], [3.81, 9.6, 3.78], [9.42, 6.03, 8.27], [1.85, 4.2, 5.82], [5.16, 2.22, 0.68], [6.44, 4.32, 9.26], [1.49, 7.74, 9.04], [6.33, 6.88, 1.58], [0.66, 5.47, 2.9], [1.46, 7.98, 5.6], [8.82, 3.83, 0.82], [3.24, 10.0, 7.68], [7.06, 1.69, 3.8], [3.69, 5.32, 0.93], [9.55, 0.68, 1.66], [4.47, 9.81, 0.22], [6.21, 10.33, 6.4], [7.92, 0.92, 9.48]], "Lu": [[4.29, 6.05, 7.34], [0.76, 0.92, 9.27], [8.76, 8.88, 3.86]], "O": [[0.34, 1.48, 2.85], [3.56, 0.92, 0.61], [8.5, 4.77, 9.67], [9.71, 4.67, 3.98], [1.19, 9.67, 8.1], [2.66, 7.61, 7.32], [8.11, 0.13, 3.07], [5.84, 8.26, 0.02], [6.27, 1.66, 5.8], [7.79, 5.32, 1.92], [6.94, 3.1, 0.25], [0.9, 2.17, 5.6], [0.03, 4.24, 1.45], [0.36, 4.62, 7.42], [0.3, 6.06, 9.62], [1.37, 2.85, 10.12], [7.43, 9.96, 8.26], [5.54, 5.53, 0.14], [10.64, 7.6, 7.61], [2.36, 6.44, 2.06], [2.91, 4.24, 7.7], [1.69, 8.94, 3.78], [5.3, 7.97, 2.97], [7.88, 8.06, 1.97], [7.47, 2.54, 8.33], [9.59, 0.49, 8.24], [2.86, 0.89, 3.37], [5.78, 6.51, 5.8], [3.27, 9.07, 9.56], [10.2, 9.49, 2.27], [8.25, 5.1, 6.8], [5.64, 4.03, 7.28], [8.15, 7.62, 7.24], [3.36, 2.61, 5.74], [9.32, 1.95, 10.66], [10.45, 7.09, 2.11], [4.73, 3.17, 9.52], [8.02, 6.76, 4.4], [10.39, 9.03, 5.43], [5.52, 10.24, 4.54], [5.21, 8.76, 7.44], [8.48, 7.46, 9.7], [5.63, 1.91, 2.56], [2.83, 10.36, 5.7], [3.42, 3.44, 1.3], [1.52, 3.8, 3.78], [2.6, 1.22, 8.17], [1.05, 6.19, 4.94], [3.47, 5.31, 5.43], [4.98, 5.5, 2.53], [8.75, 10.13, 0.14], [3.51, 7.95, 4.92], [4.93, 0.57, 7.76], [7.02, 3.94, 4.45], [0.64, 8.54, 10.65], [8.63, 2.54, 2.55], [8.03, 9.81, 5.74], [6.13, 6.24, 8.47], [0.91, 0.47, 0.69], [2.84, 5.99, 9.78], [8.76, 2.15, 5.32], [6.03, 0.51, 10.5], [3.37, 9.21, 1.77]], "Zr": [[1.38, 8.49, 1.93], [2.02, 1.85, 1.64], [4.23, 2.47, 7.57]]}}, "density": {"method": "The volume that VASP's r²SCAN+rVV10 gave after the learned potential's quench.", "known_error": "It was 4% from the measured density (root mean square) in 45 oxide glasses and dense films.", "g_per_cm3": 8.43}, "thermal_conductivity": {"method": "Calculated by the harmonic theory of Allen and Feldman, in r²SCAN+rVV10 without spin, by our plane-wave PAW DFT code. That relaxed the cell's atoms again at its volume, to 0.003 eV/Å, and found its force constants by perturbation theory, at 500 eV and Γ. They were interpolated to 4×4×4 wavevectors, with the long-ranged forces of the Born charges. A mode's diffusivity sums its couplings to the others by the heat flux, and we gave that sum's delta function a Gaussian's standard deviation of 1.2 meV, which is four spacings of the lower half of the modes. The modes have Bose–Einstein statistics, and the structure is frozen at every temperature. Anharmonicity, the long free paths of sound waves, any electrons' heat and a film's interfaces are left out.", "known_error": "It usually reads low, and it failed its check on films. For about 55 bulk oxide glasses at room temperature, it gave a median 0.8 of the measured value, and 0.65 to 1.1 for eight in ten. About a quarter of those were measured as diffusivities, which we multiplied by our own heat capacities. For 19 oxide and nitride films the median was 0.8 too, but that range was 0.5 to 1.6, and it predicted the changes between one laboratory's films no better than assuming none. In–Zn and In–Ga–Zn oxides read 0.45 to 0.75, and no oxide of Hf or Zr could be checked. Other temperatures are nearly unchecked, and the cold values can be much lower still, as Si₃N₄'s was at 100 K.", "cautions": ["Some of these results are doubtful; see the notes after them."], "at_300_k_w_per_m_k": 0.832, "along_x_y_and_z_at_300_k_w_per_m_k": [0.814, 0.834, 0.847], "by_temperature_w_per_m_k": {"100 K": 0.406, "150 K": 0.561, "200 K": 0.68, "250 K": 0.768, "300 K": 0.832, "400 K": 0.912, "500 K": 0.957, "600 K": 0.985}, "notes_on_the_results": {"cautions": ["In this cell, some interpolated modes away from Γ are imaginary, and are left out."]}}, "dielectric_response": {"method": "Perturbation theory in r²SCAN+rVV10 by our DFT code, on a shifted 2×2×2 mesh, with the ions' part from the harmonic modes at Γ. One soft mode can dominate that part in a cell.", "known_error": "These weren't themselves checked against measurements. In 356 oxide cells both constants were a median 2% above those of a method in VASP, whose static constant erred by about 25% against measured oxides. That one was 1.6 to 1.8 times too high for five of nine films with much La or Zr, and only 0.4 to 0.6 of the four highest measured constants, those of Nb₂O₅, SrTa₂O₆, LaLuO₃ and a bismuth borate.", "electronic_dielectric_constant": 4.18, "static_dielectric_constant": 19.9, "mean_born_charges_e": {"Al": 2.89, "Hf": 4.93, "Lu": 3.83, "O": -2.45, "Zr": 5.27}}, "run_times": ["r²SCAN+rVV10 relaxation, perturbation theory with a field and Allen–Feldman sums in our DFT code (96 atoms): 880 s on 16 vCPUs (AMD EPYC)."]}